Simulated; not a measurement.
{"subject": "Diffusion of one Na adatom on Si(111), with one F on each top Si atom", "series": ["Adatoms on Si(111), with one F on each top Si atom, in which the adatom changes"], "substrate": "The cell has F₉H₉Si₅₄ and one adatom, in 11.53 × 11.53 Å at 120°, and is 25.6 Å high. The slab was cut from the bulk crystal, with 3 bilayers and an H-capped back. The lowest bilayer and its H are held. Its lattice constants are r²SCAN+rVV10's. The full, ordered layer is an idealised ending. The clean slab was relaxed in each semilocal method, also from one random shake, which found nothing lower by over 0.02 eV.", "method": {"r²SCAN+rVV10": "Plane-wave PAW in the DFT code, with a cutoff of 570 eV (the middle of a smooth one), 2 × 2 k-points centred on Γ, Gaussian smearing of 0.01 eV extrapolated to zero, and a dipole correction. Spin is collinear, with a free moment. Each site and saddle is converged to 0.03 eV/Å on DFT's own forces, and each saddle's DFT curvature along its path is negative or nearly zero, unless a doubt says otherwise. Forces had an SCF tolerance of 1e-6 eV an atom, which is looser than the default. Each energy had the default, and the program's search for lower electronic states.", "rev-vdW-DF2": "Converged in the same way in the same cell, with a cutoff of 510 eV. Its points began at r²SCAN+rVV10's, and it had no search of its own for other sites or paths.", "PBEsol": "Converged in the same way in the same cell, with a cutoff of 510 eV. Its points began at r²SCAN+rVV10's, and it had no search of its own for other sites or paths.", "HSE06+D3(BJ)": "Single points on r²SCAN+rVV10's structures, at 510 eV, with the search for lower electronic states. D3 has its published weights, under which its coefficients can jump along a path, so the barriers are HSE06's without it. Only each route's highest saddle was repeated.", "search": "The learned potential PET-MAD-S v1.6.0, corrected to this case's 14 r²SCAN+rVV10 points, proposed the structures. From 8 unlike places it found 2 sites and traced 1 path between sites. Exchange with the surface's atoms isn't covered. Every energy here is DFT's, but which sites a saddle joins, and the stability of each point in other directions, rest on that corrected potential. Two uncorrected potentials also relaxed starts on and between the surface's caps, and gave no new low site. Routes that stop at a minimum beneath the surface weren't sought.", "left_out": "The energies have no zero-point or thermal part, and no spin–orbit coupling. The cell is neutral, and the surface has no defects but those named."}, "known_errors": ["Against 87 measured barriers on flat faces, mostly of metals, r²SCAN+rVV10's median error is 26% (0.08 eV), more often too high than too low, which misses our mark of 20%. Between cases that share an adatom or a substrate and differ by over 0.1 eV, it has the right order in 169 of 186 pairs, with a mean error of 47% of the mean difference. The measurements have errors too, and those of different laboratories sometimes differ severalfold. Only 9 of them aren't on metals (Ge(001), Si(001), TiO2(110), graphene), and there the median error is 31% (0.09 eV), or 26% in PBEsol.", "Against 26 measured adsorption energies of metal atoms, nearly all on metals, r²SCAN+rVV10's median error is 26% (0.53 eV; always guessing the measured median gives 15%), and it binds too strongly in 21. That misses our mark of 10%.", "A harder search from other starts, begun on another potential, was made for 19 random cases of this sort (4 slower ones, on the less symmetric faces above all, had not ended, and may do worse). It changed 1 of 18 barriers by over 0.03 eV (+0.12 eV), and 3 more had a value in only one of the searches. Rearranged structures are only met by chance, and it met one over 0.1 eV below the usual search's lowest in 4 of those cases. In one its lowest site was 0.1 eV (3%) lower.", "Thicker or wider slabs of this sort weren't tried with an adatom."], "meanings": "An adsorption energy is from the clean slab and the free atom, and is negative where the atom binds. A barrier for hopping is the highest saddle on the lowest route that was found from the adatom's lowest site to a copy of it, less that site's energy. A structure counts as rearranged, and not as a site, if an atom of the slab has left its place, or if the adatom lies over 2 Å below where it would touch the slab from above (by covalent radii). The capping F isn't counted in that height, so a site may lie between the caps or under them. At a site no such F has come off the slab.", "doubts": ["Some of these results are doubtful; see the notes after them."], "energies_eV": {"barrier for hopping, in the easiest direction": {"r²SCAN+rVV10": 0.199, "rev-vdW-DF2": 0.18, "PBEsol": 0.185, "HSE06": 0.185}, "adsorption energy": {"r²SCAN+rVV10": -2.417, "rev-vdW-DF2": -2.274, "PBEsol": -2.434, "HSE06+D3(BJ)": -2.413}}, "agreement_between_methods": ["The barrier for hopping spans 0.019 eV among these 4 methods, or 10% of their mean size.", "The adsorption energy spans 0.160 eV among these 4 methods, or 7% of their mean size.", "They agree on the sign of each energy that more than one of them gives."], "rates_per_second": {"about": "At 25, 100, 250 and 400 °C, for crossing one copy of that saddle from the site that its barrier counts from, by transition-state theory with no tunnelling or recrossing. Every method takes r²SCAN+rVV10's prefactors, which treat the adatom alone, on a held slab, as a quantum harmonic oscillator. The prefactors haven't been checked against measurements, and an error of 0.1 eV in a barrier changes a rate 49-fold at 25 °C and 5.6-fold at 400 °C.", "hopping, in the easiest direction": {"prefactor": "3.6e12, 3.6e12, 3.6e12, 3.6e12 (from vibrations of 4.9, 5.1 and 5.1 THz at the site, and 5.2 and 6.8 THz across the saddle)", "r²SCAN+rVV10": "1.6e9, 7.4e9, 4.3e10, 1.2e11", "rev-vdW-DF2": "3.3e9, 1.3e10, 6.6e10, 1.6e11", "PBEsol": "2.7e9, 1.1e10, 5.9e10, 1.5e11", "HSE06": "2.7e9, 1.1e10, 5.9e10, 1.5e11", "fastest_over_slowest": "2.1, 1.8, 1.5, 1.4"}}, "routes_in_r²SCAN+rVV10": {"barrier for hopping, in the easiest direction": "Routes of this height span the whole plane. On the corrected potential one of them has 2 moves, of 2.2 and 2.2 Å, and advances by (1.9, -3.3) Å."}, "sites_and_saddles_in_r²SCAN+rVV10": {"lowest site": {"nearest_neighbours_A": "3 F at 2.24", "height_over_the_clean_slab's_outermost_atom_A": 0.92, "most_displaced_atom_of_the_slab": "F, by 0.23 Å", "adatom's_Hirshfeld_moment_muB": 0.0, "cell's_moment_muB": 0.5, "atoms_around_the_adatom_A": "Na 0.00 0.00 0.00; F -1.73 -1.00 -0.99; F 0.00 2.00 -0.99; F 1.74 -1.00 -0.99; Si 0.00 0.00 -3.44; Si -1.90 -1.10 -2.65; Si 0.00 2.20 -2.65; Si 1.90 -1.10 -2.65"}, "saddle of the hop": {"energy_over_the_lowest_site_eV": 0.199, "nearest_neighbours_A": "2 F at 2.16", "height_over_the_clean_slab's_outermost_atom_A": 1.07, "most_displaced_atom_of_the_slab": "F, by 0.28 Å", "adatom's_Hirshfeld_moment_muB": 0.0, "cell's_moment_muB": 0.5, "adatom's_rough_share_of_the_motion_along_the_path": 0.95, "atoms_around_the_adatom_A": "Na 0.00 0.00 0.00; F 0.91 1.58 -1.16; F -0.92 -1.58 -1.15; F -2.64 1.53 -1.10; F 2.67 -1.54 -1.10; Si -0.97 -1.67 -2.82; Si 0.97 1.67 -2.82; Si 0.95 -0.55 -3.54"}, "other site 1": {"energy_over_the_lowest_site_eV": 0.01, "nearest_neighbours_A": "3 F at 2.24", "height_over_the_clean_slab's_outermost_atom_A": 0.93, "most_displaced_atom_of_the_slab": "F, by 0.23 Å", "adatom's_Hirshfeld_moment_muB": 0.0, "cell's_moment_muB": 0.5, "atoms_around_the_adatom_A": "Na 0.00 0.00 0.00; F 1.73 1.00 -1.00; F 0.00 -2.00 -1.00; F -1.73 1.00 -1.00; Si -1.90 1.10 -2.66; Si 0.00 -2.20 -2.66; Si 1.90 1.10 -2.66; Si 0.00 2.23 -3.39; Si -1.94 -1.12 -3.39; Si 1.94 -1.12 -3.39"}}, "clean_surface": {"band_edges_on_a_Γ_centred_3x3_mesh_from_the_vacuum_eV": {"r²SCAN+rVV10": [-6.69, -5.53], "HSE06+D3(BJ)": [-7.07, -5.48]}, "the_same_at_the_k_points_of_the_adatom's_runs,_which_can_miss_the_edges": {"r²SCAN+rVV10": [-6.69, -5.53], "HSE06+D3(BJ)": [-7.07, -5.47]}}, "free_atom": {"moment_muB": {"r²SCAN+rVV10": 1.0, "rev-vdW-DF2": 1.0, "PBEsol": 1.0, "HSE06+D3(BJ)": 1.0}}, "notes_on_the_results": {"doubts": ["In r²SCAN+rVV10 the lowest site, saddle of the hop and other site 1 have partly filled or nearly touching levels, so the energy and moment there may depend on the cell and the k-mesh, and no polaron was sought.", "For the lowest site and saddle of the hop, the program warned in HSE06+D3(BJ) that the state's uneven filling of the k-points may be an artefact of exact exchange.", "In HSE06+D3(BJ) the lowest site and saddle of the hop have partly filled or nearly touching levels, so the energy and moment there may depend on the cell and the k-mesh, and no polaron was sought."]}, "run_times": ["r²SCAN+rVV10 relaxation of a clean slab (72 atoms): 74 s on 16 vCPUs (AMD EPYC).", "search for sites and paths on the learned potential PET-MAD-S v1.6.0 (73 atoms): 42 s on 8 vCPUs (Intel Xeon).", "r²SCAN+rVV10 single points that steer the search in the DFT code, 4 runs (73 atoms): 12 to 15 s each on one H100.", "search for sites and paths on the learned potential PET-MAD-S v1.6.0, corrected to the DFT points so far, 2 runs (73 atoms): 126 to 139 s each on 8 vCPUs (Intel Xeon).", "r²SCAN+rVV10 points that settle a minimum, and its search for lower states, in the DFT code, 2 runs (73 atoms): 40 to 45 s each on one H100.", "r²SCAN+rVV10 points that settle a saddle, and its search for lower states, in the DFT code (73 atoms): 38 s on one H100.", "search for sites between the caps, on the learned potential PET-MAD-S v1.6.0 (73 atoms): 44 s on 16 vCPUs (AMD EPYC).", "search for sites between the caps, on the learned potential PET-OMat-S v1.0.0 (73 atoms): 24 s on 16 vCPUs (Intel Xeon).", "r²SCAN+rVV10 single point of a clean slab, with the search for lower states, in the DFT code (72 atoms): 52 s on 16 vCPUs (AMD EPYC).", "r²SCAN+rVV10 states of a free atom in the DFT code (1 atoms): 80 s on 8 vCPUs (Intel Xeon).", "r²SCAN+rVV10 single point of a clean slab, for its band edges, in the DFT code (72 atoms): 9 s on one H200.", "r²SCAN+rVV10 single points for the adatom's vibrations in the DFT code, 2 runs (73 atoms): 16 to 23 s each on one H100.", "rev-vdW-DF2 relaxation of a clean slab, 2 runs (72 atoms): 16 to 64 s each on 16 vCPUs (AMD EPYC).", "rev-vdW-DF2 single point of a clean slab, with the search for lower states, in the DFT code (72 atoms): 41 s on 16 vCPUs (AMD EPYC).", "rev-vdW-DF2 states of a free atom in the DFT code (1 atoms): 24 s on 8 vCPUs (AMD EPYC).", "rev-vdW-DF2 points that settle a minimum, and its search for lower states, in the DFT code, 2 runs (73 atoms): 25 to 32 s each on one H100.", "rev-vdW-DF2 points that settle a saddle, and its search for lower states, in the DFT code (73 atoms): 37 s on one H100.", "PBEsol relaxation of a clean slab, 2 runs (72 atoms): 12 to 57 s each on 16 vCPUs (AMD EPYC).", "PBEsol single point of a clean slab, with the search for lower states, in the DFT code (72 atoms): 44 s on 16 vCPUs (AMD EPYC).", "PBEsol states of a free atom in the DFT code (1 atoms): 26 s on 8 vCPUs (Intel Xeon).", "PBEsol points that settle a minimum, and its search for lower states, in the DFT code, 2 runs (73 atoms): 26 to 29 s each on one H100.", "PBEsol points that settle a saddle, and its search for lower states, in the DFT code (73 atoms): 24 s on one H100.", "HSE06+D3(BJ) single point of a clean slab, with the search for lower states, in the DFT code (72 atoms): 25 s on one H200.", "HSE06+D3(BJ) states of a free atom in the DFT code (1 atoms): 64 s on 8 vCPUs (Intel Xeon).", "HSE06+D3(BJ) single point of a clean slab, for its band edges, in the DFT code (72 atoms): 13 s on one H200.", "HSE06+D3(BJ) single points, with the search for lower states, in the DFT code (73 atoms): 34 s on one H100."]}